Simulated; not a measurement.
{"formula": "In2Se2S", "space_group": "I4_1md", "property": "band gap", "method": {"name": "HSE06, without phonons or spin–orbit coupling, but for the values that name the coupling", "program": "dft", "known_error": "In our tests on 150 semiconductors to which it gave 1 to 4 eV, HSE06 missed the measured gap by 0.3 eV on average, and was up to about 1 eV too narrow in ionic ones."}, "notes": ["In our tests on 16 gaps under 4 eV, HSE06 with the coupling was 0.2 eV narrower than measured on average, and it can be 1 eV narrower in an ionic crystal."], "structure": {"cell": {"a": 7.421, "c": 11.953}, "sites": [["In", "8b", 0, 0.2388, 0], ["Se", "8b", 0, 0.24, 0.2171], ["S", "4a", 0, 0, 0.6297]], "relaxed_in": "r²SCAN+rVV10", "starting_structure": "a calculated one from the Alexandria database"}, "values": {"band_gap_eV": 2.35, "gap_type": "direct", "valence_top_at": "Γ", "conduction_bottom_at": "Γ", "least_direct_gap_eV": 2.35, "band_gap_with_spin_orbit_eV": 2.29}, "ground_state": {"method": "r²SCAN+rVV10", "program": "dft", "energy_above_hull_meV_per_atom": 86, "band_gap_eV": 1.82, "magnetic_order": "none"}, "notes_on_the_results": {"notes": ["The gap with spin–orbit coupling is HSE06's, less the 0.06 eV that the coupling takes from the gap in r²SCAN on this structure."]}, "run_times": {"this_property": ["HSE06 single point with band energies (10 atoms, 3×3×3 k-mesh, bands at 2 k-points): 32 s on 16 vCPUs (AMD EPYC).", "r²SCAN single point, 2 runs (10 atoms): 10 s (3×3×3 k-mesh) and 12 s (5×5×5 k-mesh) on 4 vCPUs.", "r²SCAN single point with band energies, 3 runs (10 atoms, 3×3×3 k-mesh): from 10 s (bands at 8 k-points) to 29 s (bands at 42 k-points) on 4 vCPUs (AMD EPYC), summing to 49 s.", "r²SCAN+SOC single point with band energies (10 atoms, 3×3×3 k-mesh, with a search for the band edges over many further k-points): 1.8 min on 16 vCPUs (AMD EPYC).", "Together these used 42 vCPU-minutes.", "Of these, the runs added for a study of the band edges with spin–orbit coupling (methods run: r²SCAN, r²SCAN+SOC) used 33 vCPU-minutes.", "A calculation may also rest on runs that weren't added for it."]}}